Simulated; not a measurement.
{"formula": "MgP4", "space_group": "P4_12_12", "property": "electric field gradients and quadrupole couplings", "method": {"name": "r²SCAN", "program": "dft", "known_error": "In our tests on 74 crystals, 83 quadrupole couplings of various elements lay typically 10% from the measured ones, and within 25% four times in five, though small ones can be far off."}, "notes": ["The gradients are for atoms at rest. Vzz is the tensor's principal value of largest size. A coupling is the size of eQVzz/h, for the isotope's tabulated quadrupole moment Q (Stone, IAEA, INDC(NDS)-0833, 2021). A site's number counts its element's sites in the structure's order.", "The remaining notes are on the crystal's structure and ground state.", "The gap in r²SCAN is typically 20 to 30% too narrow, by our tests."], "structure": {"cell": {"a": 5.135, "c": 14.955}, "sites": [["Mg", "4a", 0.2019, 0.2019, 0], ["P", "8b", -0.0006, 0.0978, 0.6248], ["P", "8b", 0.0843, 0.6836, 0.8003]], "relaxed_in": "r²SCAN", "starting_structure": "a guess, made by putting other elements into another crystal's structure, and relaxing or resizing it with learned potentials"}, "values": {"sites": {"Mg": {"Vzz_1e21_V_per_m2": 1.97, "asymmetry": 0.03, "Vzz_axis": "towards a neighbouring P", "isotope": "25Mg", "quadrupole_coupling_size_MHz": 9.48, "highest_NQR_line_MHz": 2.84}, "P1": {"Vzz_1e21_V_per_m2": -11.5, "asymmetry": 0.72}, "P2": {"Vzz_1e21_V_per_m2": -8.7, "asymmetry": 0.16}}}, "ground_state": {"method": "r²SCAN", "program": "dft", "energy_above_hull_meV_per_atom": 0, "magnetic_order": "none"}, "notes_on_the_results": {"notes": ["Among the atoms of Mg, Vzz lies along 4 different directions."]}, "run_times": {"this_property": ["r²SCAN single point with electric field gradients (20 atoms, 100 k-points): 18 s on 4 vCPUs (AMD EPYC)."]}}